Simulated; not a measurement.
{"title": "The resistivity that dilute O adds to Al3Sc", "method": "Plane-wave PAW DFT in our DFT code, at 570 eV with a Fermi–Dirac smearing of 0.1 eV. In a small cell of 64 sites, r²SCAN relaxed each defect from one or more shaken starts with no symmetry, and the lowest end was searched for lower electronic and magnetic states in each functional but LAK, which is run without spin, and only where r²SCAN finds no moment. A moment that gains under 0.01 eV is dropped. That form, and up to two within 0.2 eV of it, were then relaxed with their symmetry held in a large cell of 216 sites at the crystal's own lattice, which chose between them. The resistivity is that of a lone defect in the infinite metal, to all orders in the large cell's self-consistent potential (on 3×3×3 k-points), and is averaged over its equivalent sites and orientations. One at.% is one defect for each 100 of the crystal's atoms. At the Al site, a separate search in that small cell began with the guest in holes beside the empty site, or in the place of an unlike neighbour that had moved onto it. A few of its lowest new ends were further starts, and were ranked in the large cell too. One is taken if it's lower by about 0.02 eV or more. PBEsol, RPBE and LAK take the same structure, scaled to their own volume of the crystal. It's the cold, dilute limit, with no phonons, clusters or Kondo effect, and with no spin–orbit coupling unless that is named.", "our tests": "In our r²SCAN tests on about ten symmetric defects in six good metals, a denser mesh or a smearing of 0.04 eV changed the resistivity by at most 2%, and a cell of half the size by at most 4% (or 5% for one very weak scatterer). On 28 impurities' places, about twice as many fresh starts of the same kinds found nothing lower by more than about 0.01 eV, but other kinds of start often did. The functionals' spread is no bound on the error. Every guest between the sites also had a separate search, which began with it in a host atom's place. That found a lower form for about one in twelve, all in compounds, and their records give that form or tell of it. About half of all the guests between the sites also had a wider search in VASP, which led to a form lower than ours for about 4% of them, so some of the rest probably have one too. Where H, B, C, N, O, F, P, S, Cl or Ar stands for a host atom, it was also searched from farther off that site. That found a lower form or pair at about one site in five, as their records say. Other guests had that search only in a few roomy hosts. About 600 of the searched sites also had a wider search in VASP, which led to a still lower form or pair at about 4% of them, so some of the rest probably have one too.", "lab check": "This method passed its lab check on elemental metals. The main method differed from the measured residual resistivities of 67 solutes and vacancies, in 12 elemental metals, by 30% on average, where our limit for passing is 35%. The 6 vacancies were off by a factor of 1.6 on average (5 too high), and the 12 solutes in cobalt by a factor of 1.6 on average (11 too low). The worst was a magnetic solute, too low by a factor of 4.9 in r²SCAN, but within a quarter in three other functionals. The main method differed from 6 less certain values, among them Ru's only two, by a factor of 2.3 on average. We found no measurement for Rh, Ir or a compound.", "host": {"formula": "Al3Sc", "structure": "L12", "space group": "Pm-3m (221)", "a, b and c in r²SCAN, Å": [4.087, 4.087, 4.087]}, "defects": [{"defect": "O between the sites", "the added resistivity in the dilute limit, in µΩ·cm per at.%, as a mean over directions": {"r²SCAN": 15.5, "PBEsol": 15.4, "RPBE": 15.0, "LAK": 15.6}, "the methods' range, as % of their mean": 4, "that resistivity from the small cell, in r²SCAN": {"relaxed": 15.5}, "the relaxed defect, in r²SCAN": {"nearest atoms' distances from it, Å (and those of their sites in the perfect crystal)": ["3 Al at 1.82 (1.70)", "1 Sc at 2.12 (2.03)"], "largest move of a host atom, Å": 0.13, "swelling of the crystal at a fixed number of sites, Å³, from the stress": 12.0, "Bader charge, e": -1.87, "host atoms' median Bader charges, e": {"Sc": 1.26, "Al": -0.42}}, "search": {"starts": 7, "of which ended in this form": 5, "next lowest ends, in r²SCAN": [{"eV higher, in the small cell": 0.32, "nearest atoms": {"Al": 2}, "shortest distance, Å": 1.76}]}}, {"defect": "O bound to a vacancy on the Sc site", "the added resistivity in the dilute limit, in µΩ·cm per at.%, as a mean over directions": {"r²SCAN": 26.0, "PBEsol": 26.0, "RPBE": 25.3, "LAK": 26.0}, "the methods' range, as % of their mean": 3, "that resistivity from the small cell, in r²SCAN": {"relaxed": 26.0, "with the host's atoms left on their sites": 25.6}, "the relaxed defect, in r²SCAN": {"nearest atoms' distances from it, Å (and those of their sites in the perfect crystal)": ["3 Al at 1.79 (1.75)"], "largest move of a host atom, Å": 0.11, "distance from the site's middle, Å": 1.84, "swelling of the crystal at a fixed number of sites, Å³, from the stress": 3.2, "Bader charge, e": -1.86, "host atoms' median Bader charges, e": {"Sc": 1.26, "Al": -0.42}}, "search": {"starts": 6, "of which ended in this form": 2, "next lowest ends, in r²SCAN": [{"eV higher, in the small cell": 0.32, "nearest atoms": {"Al": 3, "Sc": 1}, "shortest distance, Å": 1.83}, {"eV higher, in the small cell": 1.41, "nearest atoms": {"Al": 4}, "shortest distance, Å": 1.88}]}}, {"defect": "O in a hole 2.2 Å from a vacancy on the Al site", "the added resistivity in the dilute limit, in µΩ·cm per at.%, as a mean over directions": {"r²SCAN": 19.8, "PBEsol": 19.6, "RPBE": 19.2, "LAK": 19.8}, "the methods' range, as % of their mean": 3, "that resistivity from the small cell, in r²SCAN": {"relaxed": 20.1, "with the host's atoms left on their sites": 23.1}, "the relaxed defect, in r²SCAN": {"nearest atoms' distances from it, Å (and those of their sites in the perfect crystal)": ["1 Al at 1.92 (1.87)", "2 Al at 1.99 (2.05)", "2 Sc at 2.17 (2.05)"], "largest move of a host atom, Å": 0.13, "distance from the site's middle, Å": 2.22, "swelling of the crystal at a fixed number of sites, Å³, from the stress": 3.2, "Bader charge, e": -1.85, "host atoms' median Bader charges, e": {"Sc": 1.26, "Al": -0.42}}, "search": {"starts": 7, "of which ended in this form": 1, "next lowest ends, in r²SCAN": [{"eV higher, in the large cell": 0.23, "nearest atoms": {"Al": 2, "Sc": 1}, "shortest distance, Å": 1.8}, {"eV higher, in the small cell": 0.6, "nearest atoms": {"Al": 1, "Sc": 2}, "shortest distance, Å": 1.77}, {"eV higher, in the small cell": 1.53, "nearest atoms": {"Al": 1, "Sc": 2}, "shortest distance, Å": 1.77}]}}], "where it sits": {"about": "Each place's energy over the lowest one's, in eV, with any host atom that it replaces returned to the crystal. Vibrations are left out, and this doesn't say how much dissolves. The energies depend on the host's chemical potentials, and are given at the two outer bounds, where one of its own point defects costs nothing. A compound that forms a second phase first can stop an eV or more short of either. A functional is left out if those defects lack it, or if in it they would form by themselves. A place that is lowest at both bounds is lowest at any composition, and otherwise these don't settle it.", "at the bound that is rich in Al": {"between the sites": {"r²SCAN": 0.21, "PBEsol": 0.19, "RPBE": 0.22}, "bound to a vacancy on the Sc site": {"r²SCAN": 0.0, "PBEsol": 0.0, "RPBE": 0.0}, "in a hole 2.2 Å from a vacancy on the Al site": {"r²SCAN": 1.51, "PBEsol": 1.44, "RPBE": 1.36}}, "at the bound that is rich in Sc": {"between the sites": {"r²SCAN": 0.0, "PBEsol": 0.0, "RPBE": 0.0}, "bound to a vacancy on the Sc site": {"r²SCAN": 2.38, "PBEsol": 2.34, "RPBE": 2.0}, "in a hole 2.2 Å from a vacancy on the Al site": {"r²SCAN": 0.43, "PBEsol": 0.4, "RPBE": 0.39}}, "halfway between those": {"between the sites": {"r²SCAN": 0.0, "PBEsol": 0.0, "RPBE": 0.0}, "bound to a vacancy on the Sc site": {"r²SCAN": 1.08, "PBEsol": 1.08, "RPBE": 0.89}, "in a hole 2.2 Å from a vacancy on the Al site": {"r²SCAN": 0.86, "PBEsol": 0.83, "RPBE": 0.76}}}, "series": ["The resistivity of O between the sites in conductors for wiring", "The resistivity of foreign atoms between the sites of Al3Sc", "The resistivity of O in place of an atom in conductors for wiring", "The resistivity of foreign atoms on the Sc site of Al3Sc", "The resistivity of foreign atoms on the Al site of Al3Sc"], "structures, in r²SCAN": {"crystal": {"primitive vectors, Å": [[4.0871, 0.0, 0.0], [0.0, 4.0871, 0.0], [0.0, 0.0, 4.0871]], "atoms, Å": ["Sc 0 0 0", "Al 0 2.0435 2.0435", "Al 2.0435 0 2.0435", "Al 2.0435 2.0435 0"], "supercell, in primitive vectors": [[3, 0, 3], [0, 3, 3], [-3, 0, 3]]}, "O between the sites": {"place in the crystal, Å": [1.172, 2.915, 2.915], "nearest atoms, from there": ["O 0 0 0", "Al -1.29 -0.912 -0.912", "Al 0.912 -0.912 1.29", "Al 0.912 1.29 -0.912", "Sc -1.226 1.226 1.226", "Al 2.946 -0.864 -0.864", "Al 0.864 -2.946 -0.864", "Al 0.864 -0.864 -2.946", "Sc 2.997 1.197 1.197", "Sc -1.197 -2.997 1.197", "Sc -1.197 1.197 -2.997", "Al -3.209 -0.889 1.168", "Al -1.168 -0.889 3.209", "Al 0.889 1.168 3.209", "Al 0.889 3.209 1.168", "Al -1.168 3.209 -0.889", "Al -3.209 1.168 -0.889", "Sc 2.913 1.172 -2.913", "Sc -1.172 -2.913 -2.913", "Sc 2.913 -2.913 1.172", "Al 2.942 3.23 -0.87", "Al 0.87 -2.942 3.23", "Al 0.87 3.23 -2.942", "Al 2.942 -0.87 3.23", "Al -3.23 -2.942 -0.87", "Al -3.23 -0.87 -2.942"]}, "O bound to a vacancy on the Sc site": {"place in the crystal, Å": [0.0, 0.0, 0.0], "nearest atoms, from there": ["O 1.06 1.06 1.06", "Al -1.983 -1.983 0.009", "Al 0.009 -1.983 -1.983", "Al -1.983 0.009 -1.983", "Al -0.007 2.028 -2.003", "Al 2.028 -0.007 -2.003", "Al -0.007 -2.003 2.028", "Al 2.028 -2.003 -0.007", "Al -2.003 -0.007 2.028", "Al -2.003 2.028 -0.007", "Al -0.105 2.019 2.019", "Al 2.019 -0.105 2.019", "Al 2.019 2.019 -0.105", "Sc 0.004 0.004 -4.09", "Sc 0.004 -4.09 0.004", "Sc -4.09 0.004 0.004", "Sc 4.173 -0.025 -0.025", "Sc -0.025 -0.025 4.173", "Sc -0.025 4.173 -0.025", "Al -4.071 -2.03 -2.03", "Al -2.03 -4.071 -2.03", "Al -2.03 -2.03 -4.071"]}, "O in a hole 2.2 Å from a vacancy on the Al site": {"place of the site that lost its atom, Å": [0.0, 2.044, 2.044], "nearest atoms, from there": ["O 0 -2.218 0", "Al 1.971 -1.931 0", "Al -1.971 -1.931 0", "Al 2.035 1.992 0", "Al -2.035 1.992 0", "Sc 0 2.035 2.05", "Sc 0 2.035 -2.05", "Al -2.031 0.015 2.058", "Al 2.031 0.015 -2.058", "Al 2.031 0.015 2.058", "Al -2.031 0.015 -2.058", "Sc 0 -2.058 -2.16", "Sc 0 -2.058 2.16", "Al 0 4.04 0", "Al 0 0.012 4.096", "Al 0 0.012 -4.096", "Al 4.109 0.022 0", "Al -4.109 0.022 0", "Al 0 -4.139 0", "Sc 4.053 -2.037 -2.031", "Sc -4.053 -2.037 2.031", "Sc 4.053 -2.037 2.031", "Sc -4.053 -2.037 -2.031", "Al 2.044 4.078 2.04", "Al 2.044 4.078 -2.04", "Al -2.044 4.078 -2.04", "Al -2.044 4.078 2.04"]}}, "run_times": ["r²SCAN relaxation of the perfect crystal in our DFT code (4 atoms): 6 s on 8 vCPUs (AMD EPYC).", "r²SCAN relaxations from several starts, without symmetry, in our DFT code, 4 runs (64 to 65 atoms): 418 to 514 s each on 16 vCPUs (AMD EPYC, Intel Xeon).", "r²SCAN search for lower electronic states in our DFT code, 3 runs (64 to 65 atoms): 131 to 175 s each on 16 vCPUs (AMD EPYC).", "PBEsol stresses of the perfect crystal, for its volume, in our DFT code (4 atoms): 9 s on 8 vCPUs (AMD EPYC).", "PBEsol search for lower electronic states in our DFT code, 3 runs (64 to 65 atoms): 49 to 114 s each on 16 vCPUs (AMD EPYC).", "RPBE stresses of the perfect crystal, for its volume, in our DFT code (4 atoms): 8 s on 8 vCPUs (AMD EPYC).", "RPBE search for lower electronic states in our DFT code, 3 runs (64 to 65 atoms): 56 to 120 s each on 16 vCPUs (AMD EPYC).", "r²SCAN relaxation in our DFT code, 4 runs (216 to 217 atoms): 138 to 418 s each on 16 vCPUs (AMD EPYC, Intel Xeon).", "r²SCAN residual resistivity in our DFT code, 8 runs (64 to 217 atoms): 38 to 702 s each on 16 vCPUs (AMD EPYC, Intel Xeon).", "PBEsol residual resistivity in our DFT code, 3 runs (216 to 217 atoms): 165 to 268 s each on 16 vCPUs (AMD EPYC).", "RPBE residual resistivity in our DFT code, 3 runs (216 to 217 atoms): 176 to 554 s each on 16 vCPUs (AMD EPYC, Intel Xeon).", "LAK stresses of the perfect crystal, for its volume, in our DFT code (4 atoms): 9 s on 8 vCPUs (AMD EPYC).", "LAK residual resistivity in our DFT code, 3 runs (216 to 217 atoms): 216 to 660 s each on 16 vCPUs (AMD EPYC, Intel Xeon).", "r²SCAN single point on the perfect supercell in our DFT code, 2 runs (64 to 216 atoms): 6 to 13 s each on 16 vCPUs (AMD EPYC).", "PBEsol single point on the perfect supercell in our DFT code (216 atoms): 13 s on 16 vCPUs (AMD EPYC).", "RPBE single point on the perfect supercell in our DFT code (216 atoms): 12 s on 16 vCPUs (AMD EPYC).", "r²SCAN stresses of the perfect crystal, for its volume, in our DFT code (4 atoms): 10 s on 8 vCPUs (AMD EPYC)."]}